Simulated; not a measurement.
{"formula": "TlCa3I8", "space_group": "R-3m", "property": "Bader charges", "method": {"name": "r²SCAN+rVV10, with Bader's analysis of the density", "program": "our DFT code", "known_error": "In our tests on over 100 crystals, our DFT code's and VASP's mean charges of an element differed by 0.01 e in the median, and by about 0.3 e at most, in perchlorates, where our DFT code's match a calculation with all the electrons."}, "notes": ["Sites are numbered by element in the order of the structure's list, and are given only where an element's atoms differ by 0.05 e or more.", "A Bader charge is not an oxidation state: in a salt it's usually smaller, and in an alloy it also counts how the atoms share the space.", "Our own script averages the atoms' charges, and gives any maximum of the density on a bond between two like atoms of a non-metal or metalloid to those atoms.", "Electrons between the atoms, as in an electride, count as an atom's unless the density has a maximum there.", "The values leave out spin–orbit coupling."], "caution": "The crystal's structure or ground state is in some doubt; see the notes after the results.", "structure": {"cell": {"a": 8.947, "c": 20.956}, "sites": [["Tl", "3a", 0, 0, 0], ["Ca", "9e", 0.5, 0, 0], ["I", "6c", 0, 0, 0.2486], ["I", "18h", 0.163, 0.837, 0.5807]], "relaxed_in": "r²SCAN+rVV10", "starting_structure": "a calculated one from the Alexandria database"}, "values": {"mean_charges_e": {"Tl": 0.67, "Ca": 1.52, "I": -0.65}, "charges_of_unlike_sites_e": {"I1": -0.76, "I2": -0.62}, "mean_basin_volumes_Å3": {"Tl": 26.5, "Ca": 14.5, "I": 51.2}}, "ground_state": {"method": "r²SCAN+rVV10", "program": "our DFT code", "energy_above_hull_meV_per_atom": 38, "magnetic_order": "none"}, "notes_on_the_results": {"notes": ["The remaining notes are on the crystal's structure and ground state.", "The crystal's relaxation began in space group C2/m with 12 atoms in the primitive cell, and ended within 0.03 Å of the higher symmetry of space group R-3m.", "The ground state's Fermi level lies about 0.2 eV below a gap of about 3.1 eV, with 1 hole between them for every 12 atoms.", "In our runs, under 1% of the halogen-rich crystals that began from a measured structure were metals without moments. So the real crystal may distort, split its valences or take moments, and have a gap, though HSE06 seldom opened one in such a metal's own structure."]}, "run_times": {"this_property": ["Our DFT code, r²SCAN+rVV10 single point with Bader charges (12 atoms, 192 k-points): 28 s on 16 vCPUs (Intel Xeon)."]}}